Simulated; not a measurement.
{"formula": "AgMnP2O7", "space_group": "P2_1/c", "property": "magnetic ground state among collinear orders", "method": {"name": "r²SCAN+U (U = 1.7 eV on Mn)", "program": "dft", "known_error": "On oxides and halides with a U in our tests, it told rightly whether a magnet has a net moment or is an antiferromagnet in 158 of 184, missed measured ordered moments by 0.3 μB on average, and gave an order to 10 of 11 that really have none. Its competing phases and elements may have used any of our builds. Put on one zero, their energies agreed within 0.13 meV per atom in nine of ten, but about one magnetic run in fifty ended in another state."}, "notes": ["The moments are spins alone, and a site's is that within a sphere whose radius is about 0.4 of its atom's shortest bond.", "A label such as O5 counts that element's sites, in the structure's order.", "In our tests on oxides, the gap in r²SCAN with a U missed measured ones by 0.5 eV on average, and was about as often too wide as too narrow."], "caution": "Some of these results are doubtful; see the notes after them.", "structure": {"cell": {"a": 7.321, "b": 8.099, "c": 9.642, "beta": 113.3}, "sites": [["Ag", "4e", 0.2103, 0.025, 0.1903], ["Mn", "4e", 0.2374, 0.0069, 0.7485], ["P", "4e", 0.1719, 0.7055, 0.9605], ["P", "4e", 0.4226, 0.2392, 0.0379], ["O", "4e", 0.0419, 0.5775, 0.8505], ["O", "4e", 0.1276, 0.6163, 0.4108], ["O", "4e", 0.1844, 0.6865, 0.122], ["O", "4e", 0.2942, 0.199, 0.8731], ["O", "4e", 0.3183, 0.143, 0.6002], ["O", "4e", 0.3867, 0.6629, 0.9609], ["O", "4e", 0.4947, 0.0823, 0.1345]], "relaxed_in": "r²SCAN+U (U = 1.7 eV on Mn)", "starting_structure": "a guess, made by putting other elements into another crystal's structure, and relaxing or resizing it with learned potentials"}, "values": {"magnetic_order": "ferromagnetic", "kind_of_order_is_decided_in_this_method": false, "net_moment_μB_per_formula_unit": 4.0, "magnetisation_T": 0.36, "site_moments_μB": {"Mn": 3.39, "O5": 0.03}, "list_of_orders": [{"order": "parallel spins", "energy_meV_per_magnetic_atom": 0}, {"order": "spins opposed in all of the Mn–Mn pairs at 4.68 Å, none at 4.85 Å and all at 5.34 Å", "energy_meV_per_magnetic_atom": 0.1}, {"order": "spins opposed in all of the Mn–Mn pairs at 4.68 Å, all at 4.85 Å and all at 5.34 Å", "energy_meV_per_magnetic_atom": 1.6}, {"order": "spins opposed in none of the Mn–Mn pairs at 4.68 Å, all at 4.85 Å and none at 5.34 Å", "energy_meV_per_magnetic_atom": 2.3}]}, "ground_state": {"method": "r²SCAN+U", "program": "dft", "energy_above_hull_meV_per_atom": 0}, "notes_on_the_results": {"notes": ["By their coarse meshes of k-points, the list's energies can be several meV off.", "The magnetic order is undecided, since the lowest states are too close to rank with confidence. One of them has opposed spins and no net moment, and the values are for another.", "This is the lowest state found from 14 collinear starts. The list's distances and energies, per Mn, are from rougher runs with fewer k-points, on the structure relaxed from parallel spins. With the full k-points, and relaxed only where that promised a gain, the best other state lies 0.1 meV per Mn higher. The best other state turns over less often than the simplest orders do, as with two layers up and two down, or unevenly, as with one spin in four. Against parallel spins, the lowest of the simplest lies at +1.6 meV per Mn with the full k-points. The gap depends on the order: in r²SCAN+U and on the same k-points, another state, with opposed spins and no net moment, has a gap that is 0.15 eV wider. The list leaves out further states, from +7.3 up.", "The electrons with a U may settle in several states, and this is the lowest that a search found in this cell."]}}